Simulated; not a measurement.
{"formula": "Na4Zr2Ge3O12", "space_group": "R-3c", "property": "electronic permittivity and Born charges", "method": {"name": "HSE06 perturbation theory, with the ions held, on the structure from r²SCAN", "program": "dft", "known_error": "In our tests of HSE06 on 19 crystals without moments, the electronic permittivity was typically 2% from the measured one, and at worst 35% too low."}, "notes": ["The indices and the reflectance, at normal incidence, hold well below the gap and above the vibrations, and the polarisability is by Clausius and Mossotti's relation. A single permittivity is a mean over directions, and the single index and the reflectance follow from the mean electronic permittivity. The principal indices are listed lowest first, and the birefringence is their spread.", "Tensors have x along a and y in the plane of a and b, and a Born tensor is that of the atom at its site's listed position, with a row for each direction of the field. An element's sites are numbered in the structure's order.", "The structure's stability wasn't tested in HSE06.", "The remaining notes are on the crystal's structure and ground state.", "The gap in r²SCAN is typically 20 to 30% too narrow, by our tests."], "values": {"electronic_permittivity": 2.98, "refractive_index": 1.73, "principal_refractive_indices": [1.695, 1.74, 1.74], "birefringence": 0.045, "reflectance_below_the_gap": 0.071, "electronic_polarisability_Å3_per_formula_unit": 27.6, "electronic_permittivity_tensor": [[3.03, 0, 0], [0, 3.03, 0], [0, 0, 2.87]], "born_charges_e": [{"site": "Na1", "mean": 1.13, "tensor": [[1.03, -0.04, 0], [0.04, 1.03, 0], [0, 0, 1.35]]}, {"site": "Na2", "mean": 1.13, "tensor": [[1.16, 0, 0], [0, 1.14, -0.15], [0, -0.2, 1.07]]}, {"site": "Zr", "mean": 5.34, "tensor": [[5.55, -0.01, 0], [0.01, 5.55, 0], [0, 0, 4.93]]}, {"site": "Ge", "mean": 3.46, "tensor": [[3.78, 0, 0], [0, 3.37, -0.01], [0, -0.61, 3.23]]}, {"site": "O1", "mean": -2.12, "tensor": [[-1.64, 0.67, 0.53], [0.71, -2.49, -0.96], [0.54, -1.06, -2.23]]}, {"site": "O2", "mean": -2.14, "tensor": [[-1.68, 0.61, 0.29], [0.7, -2.96, -0.7], [0.41, -0.77, -1.79]]}]}, "structure": {"cell": {"a": 9.502, "c": 22.302}, "sites": [["Na", "6b", 0, 0, 0], ["Na", "18e", 0.3794, 0, 0.25], ["Zr", "12c", 0, 0, 0.1438], ["Ge", "18e", 0.7044, 0, 0.25], ["O", "36f", 0.0141, 0.1962, 0.6864], ["O", "36f", 0.0182, 0.1784, 0.4192]], "relaxed_in": "r²SCAN", "starting_structure": "a calculated one from the Materials Project"}, "ground_state": {"method": "r²SCAN", "program": "dft", "energy_above_hull_meV_per_atom": 14, "magnetic_order": "none"}, "notes_on_the_results": {"notes": ["The remaining notes are on the crystal's structure and ground state.", "The crystal's relaxation began in space group R-3 with 42 atoms in the primitive cell, and ended within 0.03 Å of the higher symmetry of space group R-3c."]}, "run_times": {"this_property": ["HSE06 single point (42 atoms, 9 k-points): 32 s on 16 vCPUs (Intel Xeon).", "HSE06 DFPT permittivity and Born charges with their ground state (42 atoms, 9 k-points, further k-points of its own for the field's response): 8.5 min on 32 vCPUs (Intel Xeon).", "Together these used 4.7 vCPU-hours."]}}